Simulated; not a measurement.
{"formula": "Ag2HgSnTe3S", "space_group": "Cm", "property": "point defect", "of": {"defect": "Sb on Sn's site"}, "method": {"name": "r²SCAN+rVV10 supercell at one k-point, searched from several starting structures in PBEsol, corrected for its size, and set against HSE06's band edges", "program": "VASP 6.6.1, with our DFT code for the band edges and the permittivity, and pydefect 0.10.1 for the correction"}, "notes": ["Charges from +1 to −1 were calculated, in a supercell of 48 atoms whose images lie 11.8 Å apart. There, at one mean-value k-point, away from Γ, VASP relaxed eleven defect structures with PBEsol, and then, with r²SCAN+rVV10, the best at each charge that the defect held. A relaxation stops, often at its first step in the second functional, once it is predicted to gain under 4 meV more in the first or 8 meV in the second, and that gain is counted. One that runs out of steps may have up to 50 meV left. The size correction (after Kumagai and Oba) uses a static permittivity of 12.9 to 16.4 by axis, from our DFT code's perturbation theory with r²SCAN. That functional gives this crystal a direct gap of only 0.28 eV, so the permittivity is a rough one, from a coarse k-mesh that avoids the points of high symmetry.", "Only the nearest neighbours are listed, so longer bonds may be left out.", "The remaining notes are on the crystal's structure and ground state.", "The ground state's two gaps alone don't show whether spin–orbit coupling has inverted the bands.", "r²SCAN+rVV10 puts Cu's and Ag's filled d levels too high, so such a compound's gap is typically 0.6 to 1.1 eV too narrow, and can close."], "caution": "Some of these results are doubtful; see the notes after them.", "values": {"host_band_gap_eV": 0.55, "stable_charges": [1, 0], "transition_levels": [{"charges": "+1/0", "above_valence_band_eV": 0.35, "below_conduction_band_eV": 0.2}], "formation_energy_with_fermi_level_at_valence_band_top_eV": {"+1": 0.38, "0": 0.73, "-1": 1.33}, "formation_energy_with_fermi_level_in_mid_gap_eV": 0.66, "growth_for_these_energies": {"favours_the_defect": "most", "chemical_potentials_from_elements_at_0_K_eV": {"Sb": -0.33, "Sn": -0.71}, "in_equilibrium_with": ["the phases into which the crystal would decompose, in its place", "elemental Te", "solid Ag₂Te from the Materials Project", "solid AgSnTe₂ (structure by analogy)", "solid AgSb₆Te₁₀ (structure by analogy)"]}, "unpaired_electrons": {"+1": 0, "0": 1}, "capture_of_a_carrier": {"charge_before": 0, "captures": "hole", "zero_phonon_line_eV": 0.36, "relaxation_energy_eV": 0.13, "mean_phonon_energy_meV": 19, "huang_rhys_factor": 6.6, "classical_barrier_to_nonradiative_capture_eV": 0.11, "emission_peak_if_radiative_eV": 0.23, "emission_width_at_300_K_eV": 0.19}}, "structure": {"cell": {"a": 8.739, "b": 8.94, "c": 7.628, "beta": 124.69}, "sites": [["Ag", "4b", 0, 0.219, 0], ["Hg", "2a", 0.5279, 0, 0.4713], ["Sn", "2a", 0.0243, 0, 0.4622], ["Te", "2a", 0.6351, 0, 0.1879], ["Te", "4b", 0.1214, 0.2446, 0.7298], ["S", "2a", 0.1451, 0, 0.2423]], "relaxed_in": "r²SCAN+rVV10", "starting_structure": "a calculated one from the Open Quantum Materials Database"}, "ground_state": {"method": "r²SCAN+rVV10", "program": "our DFT code", "energy_above_hull_meV_per_atom": 46, "magnetic_order": "none"}, "notes_on_the_results": {"notes": ["Aligned by the mean electrostatic potential, HSE06's valence-band top lies 0.27 eV below r²SCAN+rVV10's, and its conduction-band bottom 0.07 eV above r²SCAN+rVV10's, whose gap is 0.21 eV with the supercell's settings. These values leave out spin–orbit coupling, which narrows the ground state's gap by 0.10 eV. Unless it is said below, a deep level stays put while those edges move, so its depth changes by that edge's shift.", "No negative state was found to be stable in the gap (though the crossing (0/−1) lies only 0.04 eV inside the conduction band).", "At a charge of +1, it has 1 S at 2.46 Å and 3 Te at 2.78 to 2.81 Å, where Sn had 1 S at 2.44 Å and 3 Te at 2.77 to 2.80 Å. At a charge of 0, with one unpaired electron and 66% of the atoms' spin on three Te, one S and one Sb, it has 1 S at 2.54 Å and 3 Te at 2.85 Å, where Sn had 1 S at 2.44 Å and 3 Te at 2.77 to 2.80 Å.", "These energies put the crystal 46 meV per atom above its competing phases of other formulas, so it is taken as level with them, which narrows the chemical potentials' range or fixes them.", "At a charge of 0 the defect can capture a hole from the valence-band top, which frees 0.36 eV. The atoms then move, by 2.5 amu^½ Å in mass-weighted distance, and give 0.13 eV to phonons, so the emission peaks at 0.23 eV. Of that relaxation, 0.04 eV is the correction for the cell's size, mostly for the ions' polarisation beyond it. The motion and its forces are only those within the cell. By the forces that set off that motion, the phonons' mean energy is 19 meV, and so the Huang–Rhys factor is 6.6. That makes the band 0.11 eV wide at half its height in the cold, and 0.19 eV at 300 K. The two states' parabolas cross 0.11 eV up, which is the classical barrier to capture without light. Any error in HSE06's gap passes into these energies. Stiff modes rule the phonons' mean energy, so the Huang–Rhys factor is a lower bound. In our tests in GaN, this method's emission peaks were 0.15 to 0.9 eV too low.", "Not every starting structure settled in the search for a distortion that traps an electron at a charge of +1, so a lower state at a charge of 0 may have been missed."], "on_the_method": {"known_error": "Twenty donors' levels were 0.15 eV from measured ones on average, but the seven deeper than 0.1 eV were 0.4 off and the worst 1.4; formation energies were 0.5 eV off for Schottky and Frenkel pairs, nearly all in halides, and a like calculation of neutral oxygen vacancies was 0.8 eV off."}}, "run_times": {"this_property": ["Our DFT code, r²SCAN single point, 2 runs (8 atoms): 10 s (36 k-points) and 34 s (144 k-points) on 4 vCPUs (Intel Xeon).", "Our DFT code, r²SCAN single point with band energies (8 atoms, 100 k-points, bands at 147 k-points): 38 s on 16 vCPUs (Intel Xeon).", "Our DFT code, r²SCAN single point with band energies, 3 runs (8 atoms, 100 k-points): from 17 s (bands at 15 k-points) to 20 s (bands at 20 k-points) on 4 vCPUs, summing to 56 s.", "Our DFT code, HSE06 single point with band energies, 2 runs (8 atoms, 75 k-points): 3.3 min (bands at 5 k-points) and 3.8 min (bands at 4 k-points) on 16 vCPUs (AMD EPYC).", "Our DFT code, HSE06 single point (8 atoms, 75 k-points): 2.4 min on 16 vCPUs (AMD EPYC).", "Our DFT code, r²SCAN single point with band energies (8 atoms, 75 k-points, bands at 4 k-points): 21 s on 4 vCPUs (AMD EPYC).", "Our DFT code, r²SCAN DFPT permittivity and Born charges with their ground state (8 atoms, 32 k-points): 2.2 min on 16 vCPUs (AMD EPYC).", "Our DFT code, r²SCAN DFPT Γ-point phonons with their ground state (8 atoms, 32 k-points): 12 min on 16 vCPUs (AMD EPYC).", "pydefect, finite-size charge corrections, 12 runs: 1 to 2 s each on 4 vCPUs (Intel Xeon), summing to 23 s.", "Its runs, timed or not, include those on the perfect crystal, and any on an element, but not those behind its hull of competing phases."]}}